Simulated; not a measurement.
{"property": "hyperfine couplings of a paramagnetic defect, as ESR and ENDOR would see them", "host": "bixbyite Y₂O₃", "formula": "Y2O3", "defect": "Al on a site of Y next to an interstitial H", "symbol": "Al_Y–H_i", "charge": 0, "spin_S": "1/2", "lies_on": "site 1 of Y's 2 kinds (6 O at a mean 2.28 Å in the crystal)", "method": "Every coupling is calculated by DFT, and not measured, in the plane-wave PAW program VASP 6.6.1 (a patched build), with the tensors as in Szász, Hornos, Marsman and Gali (Phys. Rev. B 88, 075202). Each is under its method's name: the screened hybrid HSE06; DD-PBE0, an unscreened hybrid with a share of 1/ε∞ = 0.267 of exact exchange (with ε∞ from r²SCAN in our DFT code); the meta-GGA r²SCAN; or the GGA PBEsol. With less exact exchange a trapped carrier tends to spread further. The cell has 160 sites, on r²SCAN's lattice from our DFT code, with the Γ point alone, a cutoff of 400 eV and the PAW files Al_GW, H, O and Y_sv. The starting structure and the spin came from an earlier search over sites, shapes and spins, in r²SCAN and HSE06 in our DFT code. Further HSE06 relaxations in that program led to a lower state, which is the one used here. HSE06 relaxed it at that spin, aiming at forces under 0.05 eV/Å. Each method was then made self-consistent at that one structure and spin, from HSE06's orbitals. The contact term includes VASP's perturbative term for the core's polarisation at O, which VASP finds with a GGA's potential in every method. It leaves out the frozen core's polarisation at Al and Y. The calculation is scalar-relativistic, with no spin–orbit coupling, and so has no g shift and no orbital term. It has no vibrations either. Nuclear spins, moments and abundances are from EasySpin's table, after Stone (IAEA INDC(NDS)-0658 and 0650).", "lab_check": "Couplings of a host's own d metal, or of a guest like it, with spin in its d shell are hardly checked, and may be as poor as those of other transition metals. For transition-metal guests' own nuclei, the method missed its check against 28 measured couplings: HSE06's median error in a coupling's size was 39%, with 8 within 30%. DD-PBE0's was 39%, r²SCAN's 51% and PBEsol's 48%. Even the 16 d³ and d⁵ ions of V to Fe, which have little orbital moment, were all too small in size in HSE06, by 30 to 57%. The 5 d⁷ and d⁸ ions of Co, Ni and Cu, whose orbital term is left out, were all too large, by 15 to 216%. For nuclei other than transition-metal guests' own, the method passed its check against 73 measured couplings of 45 centres: HSE06's median error in a coupling's size was 7%, with 65 within 30%. DD-PBE0's was 7%, r²SCAN's 10% and PBEsol's 19%. HSE06's median error in 16 measured quadrupole couplings' sizes was 8%, and 58 of 71 centres had the point group of their source's model. Signs weren't checked, and many of the measured values were read from abstracts or from others' tables. Another 8 measured centres have no finished calculation.", "known_error": "In tests in HSE06 on a few centres, the largest coupling of the atom with the most spin changed by up to 7% in a cell twice as large (5 centres, in SiC, AlN, Si₃N₄ and HfO₂), by up to 3% with a higher cutoff and finer grids (9 centres), and by under 1% when relaxed further (10). In the first two of those tests, weaker couplings changed by up to 11% and 6%. All of those were at the Γ point. For five more centres in smaller cells of InGaZnO₄, In₂O₃ and ZnO, three of them at a mean-value point, the higher cutoff and finer grids changed none by over 4%. In narrower gaps the spin reaches further, and the errors are larger: for Se⁺ in Si, in PBEsol, 512 sites on a mesh changed the nearest Si's coupling by about 20%, and a weaker one by over a factor of two. Each PAW file was tested on a few small radicals or free ions, against all-electron X2C in PySCF in the same functional, with the coupling's operator by our own code. Each isotope below has VASP's error in a for the worst test with s-like spin, and for the worst with pure p or d spin, whose a comes from polarisation alone, where there was such a test. Those errors are percentages of the all-electron HSE06 value, and a positive one lies on the side away from zero. With p or d spin, much of r²SCAN's and PBEsol's difference from HSE06 in a is this error in the core's treatment, so b and the atoms' spins compare the functionals more fairly. The field gradients weren't tested in that way. Quadrupole couplings of B, Zn, Ga, Ge and In may be somewhat off. Searching 61 defects again, with three times the random moves, found a lower state at 7 of their 183 stable charges (4%).", "definitions": "Couplings are for H = S·A·I, with the state's whole spin S, and include the sign of the isotope's magnetic moment. The isotropic part a is the contact term. The axial part b is half of the dipolar principal value of largest size, so an axial tensor has a + 2b along its axis and a − b across it. At g = 2, 28.0 MHz splits a line by 1 mT. Vzz is the electric field gradient's principal value of largest size, and η is |Vxx − Vyy|/|Vzz|. In the methods other than HSE06, b and Vzz are from the principal values whose axes lie nearest to HSE06's. An atom's spin is the net spin, in electrons, of all the space that is nearer to it than to any other atom, so a vacancy's is shared among its neighbours. The parts by angular momentum are those within its PAW sphere, which misses much of a diffuse orbital and can take in some of a neighbour's. Places are in Å from the defect's middle. They and the axes are in the Cartesian frame of the primitive cell below. A small v is a vacancy.", "notes": ["In the search this charge was never the lowest, at any Fermi level in the gap, so it would be seen only out of equilibrium, as after light or irradiation.", "Spin lies in the d shell of Y. Except in high-spin d⁵ and octahedral d³, the missing orbital term can change its couplings by up to a factor of three, or even their sign.", "The quadrupole coupling of Al may be somewhat too small, through its PAW file."], "structure_in_HSE06": {"in_words": "One Al lies 0.58 Å from a 6-fold site of Y, with 4 O at 1.80 to 1.84 Å and 1 H at 2.32 Å. One H lies between the sites, with 1 O at 0.99 Å. Those two atoms are 2.32 Å apart.", "atoms_as_element_x_y_z_spin": ["Al -0.34 1.07 0.31 0.01", "H 0.34 -1.07 -0.31 0.00", "O 1.07 -1.10 -0.98 0.00", "O -1.00 2.11 1.62 0.00", "O -0.97 -0.53 0.89 0.04", "O -1.40 1.64 -1.05 0.00", "O 1.18 1.79 -0.44 0.00", "Y 2.77 -1.72 0.47 0.00", "O -1.03 -3.21 -1.06 0.01", "Y -0.02 -2.13 -2.72 0.00", "O 1.63 -0.62 2.02 0.00", "Y -2.74 2.98 0.34 0.00", "Y 0.10 -2.00 2.61 0.01", "O 1.53 -3.37 1.38 0.00", "Y -0.06 3.28 -1.94 0.00", "Y 2.25 0.59 -2.22 0.00", "Y -2.32 0.55 2.90 0.22"]}, "spin_on_all_atoms_by_element": {"HSE06": {"Al": 0.01, "H": 0.0, "O": 0.37, "Y": 0.62}, "DD-PBE0": {"Al": 0.01, "H": 0.0, "O": 0.37, "Y": 0.62}, "r²SCAN": {"Al": 0.01, "H": 0.0, "O": 0.38, "Y": 0.61}, "PBEsol": {"Al": 0.01, "H": 0.01, "O": 0.39, "Y": 0.6}}, "isotopes": {"²⁷Al": {"I": "5/2", "γ/2π_MHz/T": 11.103, "Q_barn": 0.1466, "natural_abundance_percent": 100.0, "tests_on_radicals": {"with s-like spin": {"all_electron_a_in_HSE06_MHz": 640, "VASP's_error_percent": {"HSE06": -1, "r²SCAN": -5, "PBEsol": 0}}, "with pure p spin": {"all_electron_a_in_HSE06_MHz": -118, "VASP's_error_percent": {"HSE06": 4, "r²SCAN": 11, "PBEsol": -4}}, "VASP's_error_in_b_in_HSE06_percent": 0}}, "¹H": {"I": "1/2", "γ/2π_MHz/T": 42.577, "natural_abundance_percent": 99.9885, "tests_on_radicals": {"with s-like spin": {"all_electron_a_in_HSE06_MHz": 1440, "VASP's_error_percent": {"HSE06": 0, "r²SCAN": 1, "PBEsol": 0}}}}, "⁸⁹Y": {"I": "1/2", "γ/2π_MHz/T": -2.095, "natural_abundance_percent": 100.0, "tests_on_radicals": {"with pure d spin": "none", "with s-like spin": {"all_electron_a_in_HSE06_MHz": -782, "VASP's_error_percent": {"HSE06": 3, "r²SCAN": 4, "PBEsol": 3}}, "VASP's_error_in_b_in_HSE06_percent": 8}}, "¹⁷O": {"I": "5/2", "γ/2π_MHz/T": -5.774, "Q_barn": -0.0256, "natural_abundance_percent": 0.038, "tests_on_radicals": {"with s-like spin": {"all_electron_a_in_HSE06_MHz": -275, "VASP's_error_percent": {"HSE06": 3, "r²SCAN": 15, "PBEsol": 6}}, "with pure p spin": {"all_electron_a_in_HSE06_MHz": -58.8, "VASP's_error_percent": {"HSE06": 5, "r²SCAN": 69, "PBEsol": 19}}, "VASP's_error_in_b_in_HSE06_percent": 2}}}, "about_the_shells": "No symmetry was imposed on the runs. The approximate point group has those of the crystal's operations that keep the nearby atoms within 0.07 Å (0.2 Å in a flexible network, if its bonds match), and the main spins and their couplings within 15%, in HSE06 or on a mesh if one was run. Spins and tensors are averaged over it, since the supercell and its k-point often have less symmetry than the defect. Where they split like nuclei by more than that, the group found is too low. A shell is the nuclei of one element that lie about as far from the defect's middle and whose principal values match within about 5% of the largest, by symmetry or by chance. Its values are their mean, and its place, neighbours and axis are those of one of them. Only the defect's own atoms, those with the most spin and the most strongly coupled are given, and none that lies nearly as close to the defect's image in the next cell. The values are for one frozen structure, whose spin can be gathered on fewer atoms than ESR finds. A real centre that hops or tunnels between like distortions shows their average, and one on another of the host's sites may differ.", "approximate_point_group": "C1", "shells": [{"nucleus": "²⁷Al", "count": 1, "role": "the defect's own", "place_Å": "-0.34 1.07 0.31", "from_the_nearest_atom_with_the_most_spin_Å": 3.3, "neighbours": "4 O at 1.80 to 1.84 Å", "spin_on_each_atom": {"HSE06": 0.005, "DD-PBE0": 0.005, "r²SCAN": 0.006, "PBEsol": 0.008}, "spin_in_its_sphere_in_HSE06": {"s": 0.003, "p": 0.001}, "isotropic_a_MHz": {"HSE06": 23.7, "DD-PBE0": 22.6, "r²SCAN": 25.9, "PBEsol": 37.7}, "axial_b_MHz": {"HSE06": 0.33, "DD-PBE0": 0.33, "r²SCAN": 0.36, "PBEsol": 0.36}, "principal_values_in_HSE06_MHz": [24.3, 23.6, 23.1], "quadrupole_coupling_eQVzz/h_MHz": {"HSE06": -9.06, "DD-PBE0": -9.09, "r²SCAN": -8.62, "PBEsol": -8.65}, "η_in_HSE06": 0.45}, {"nucleus": "¹H", "count": 1, "role": "the defect's own", "place_Å": "0.34 -1.07 -0.31", "from_the_nearest_atom_with_the_most_spin_Å": 4.47, "neighbours": "1 O at 0.99 Å and 2 Y at 2.64 to 2.66 Å", "spin_on_each_atom": {"HSE06": 0.003, "DD-PBE0": 0.003, "r²SCAN": 0.004, "PBEsol": 0.005}, "isotropic_a_MHz": {"HSE06": -0.15, "DD-PBE0": -0.18, "r²SCAN": 0.14, "PBEsol": 0.31}, "axial_b_MHz": {"HSE06": 1.08, "DD-PBE0": 1.1, "r²SCAN": 1.12, "PBEsol": 0.95}, "principal_values_in_HSE06_MHz": [2.02, -1.54, -0.93], "axis_of_b_in_HSE06": "0.79 -0.17 -0.59"}, {"nucleus": "⁸⁹Y", "count": 1, "role": "the one with the most spin in HSE06", "place_Å": "-2.32 0.55 2.90", "neighbours": "6 O at 2.23 to 2.65 Å", "spin_on_each_atom": {"HSE06": 0.218, "DD-PBE0": 0.219, "r²SCAN": 0.214, "PBEsol": 0.194}, "spin_in_its_sphere_in_HSE06": {"s": 0.014, "p": 0.039, "d": 0.083, "f": 0.004}, "isotropic_a_MHz": {"HSE06": -63.4, "DD-PBE0": -63.8, "r²SCAN": -62.6, "PBEsol": -61.6}, "axial_b_MHz": {"HSE06": -5.11, "DD-PBE0": -5.2, "r²SCAN": -5.52, "PBEsol": -4.5}, "principal_values_in_HSE06_MHz": [-73.7, -58.9, -57.7], "axis_of_b_in_HSE06": "0.37 0.76 0.54"}, {"nucleus": "⁸⁹Y", "count": 1, "place_Å": "-2.65 -2.30 0.36", "from_the_nearest_atom_with_the_most_spin_Å": 3.83, "neighbours": "6 O at 2.23 to 2.49 Å", "spin_on_each_atom": {"HSE06": 0.199, "DD-PBE0": 0.2, "r²SCAN": 0.196, "PBEsol": 0.178}, "spin_in_its_sphere_in_HSE06": {"s": 0.012, "p": 0.035, "d": 0.08, "f": 0.004}, "isotropic_a_MHz": {"HSE06": -52.5, "DD-PBE0": -52.6, "r²SCAN": -51.8, "PBEsol": -52.7}, "axial_b_MHz": {"HSE06": -4.54, "DD-PBE0": -4.62, "r²SCAN": -4.93, "PBEsol": -4.05}, "principal_values_in_HSE06_MHz": [-61.6, -48.5, -47.4], "axis_of_b_in_HSE06": "-0.24 0.57 0.78"}, {"nucleus": "¹⁷O", "count": 1, "place_Å": "-0.97 -0.53 0.89", "from_the_nearest_atom_with_the_most_spin_Å": 2.65, "neighbours": "1 Al at 1.81 Å, 1 H at 1.86 Å and 3 Y at 2.49 to 2.65 Å", "spin_on_each_atom": {"HSE06": 0.043, "DD-PBE0": 0.044, "r²SCAN": 0.042, "PBEsol": 0.038}, "spin_in_its_sphere_in_HSE06": {"s": 0.003, "p": 0.006}, "isotropic_a_MHz": {"HSE06": -24.6, "DD-PBE0": -24.8, "r²SCAN": -26.3, "PBEsol": -26.4}, "core's_part_of_a_in_HSE06_MHz": 0.64, "axial_b_MHz": {"HSE06": -1.81, "DD-PBE0": -1.9, "r²SCAN": -1.99, "PBEsol": -1.13}, "principal_values_in_HSE06_MHz": [-28.2, -23.0, -22.5], "axis_of_b_in_HSE06": "0.88 -0.03 -0.48", "quadrupole_coupling_eQVzz/h_MHz": {"HSE06": -2.31, "DD-PBE0": -2.3, "r²SCAN": -2.19, "PBEsol": -2.17}, "η_in_HSE06": 0.8}, {"nucleus": "¹⁷O", "count": 1, "place_Å": "-4.29 -3.28 1.70", "from_the_nearest_atom_with_the_most_spin_Å": 4.48, "neighbours": "4 Y at 2.22 to 2.34 Å", "spin_on_each_atom": {"HSE06": 0.065, "DD-PBE0": 0.066, "r²SCAN": 0.064, "PBEsol": 0.057}, "spin_in_its_sphere_in_HSE06": {"s": 0.002, "p": 0.014}, "isotropic_a_MHz": {"HSE06": -14.2, "DD-PBE0": -14.6, "r²SCAN": -16.3, "PBEsol": -12.2}, "core's_part_of_a_in_HSE06_MHz": 2.2, "axial_b_MHz": {"HSE06": -3.42, "DD-PBE0": -3.51, "r²SCAN": -3.82, "PBEsol": -2.76}, "principal_values_in_HSE06_MHz": [-21.1, -10.9, -10.6], "axis_of_b_in_HSE06": "0.35 0.89 0.28", "quadrupole_coupling_eQVzz/h_MHz": {"HSE06": -1.06, "DD-PBE0": -1.07, "r²SCAN": -1.12, "PBEsol": -1.07}, "η_in_HSE06": 0.8}, {"nucleus": "¹⁷O", "count": 1, "place_Å": "-3.90 -0.33 4.24", "from_the_nearest_atom_with_the_most_spin_Å": 2.26, "neighbours": "4 Y at 2.23 to 2.30 Å", "spin_on_each_atom": {"HSE06": 0.063, "DD-PBE0": 0.064, "r²SCAN": 0.062, "PBEsol": 0.055}, "spin_in_its_sphere_in_HSE06": {"s": 0.002, "p": 0.012}, "isotropic_a_MHz": {"HSE06": -14.4, "DD-PBE0": -14.8, "r²SCAN": -16.4, "PBEsol": -12.8}, "core's_part_of_a_in_HSE06_MHz": 2.0, "axial_b_MHz": {"HSE06": -3.25, "DD-PBE0": -3.34, "r²SCAN": -3.63, "PBEsol": -2.59}, "principal_values_in_HSE06_MHz": [-20.9, -11.3, -11.0], "axis_of_b_in_HSE06": "-0.20 0.37 0.91", "quadrupole_coupling_eQVzz/h_MHz": {"HSE06": -0.84, "DD-PBE0": -0.84, "r²SCAN": -0.9, "PBEsol": -0.85}, "η_in_HSE06": 0.59}, {"nucleus": "⁸⁹Y", "count": 1, "place_Å": "-5.20 -1.97 3.28", "from_the_nearest_atom_with_the_most_spin_Å": 3.85, "neighbours": "6 O at 2.24 to 2.39 Å", "spin_on_each_atom": {"HSE06": 0.099, "DD-PBE0": 0.099, "r²SCAN": 0.096, "PBEsol": 0.092}, "spin_in_its_sphere_in_HSE06": {"s": 0.004, "p": 0.014, "d": 0.042, "f": 0.003}, "isotropic_a_MHz": {"HSE06": -14.8, "DD-PBE0": -14.9, "r²SCAN": -12.4, "PBEsol": -16.8}, "axial_b_MHz": {"HSE06": -1.95, "DD-PBE0": -1.98, "r²SCAN": -2.09, "PBEsol": -1.77}, "principal_values_in_HSE06_MHz": [-18.7, -13.3, -12.4], "axis_of_b_in_HSE06": "0.73 0.47 -0.49"}], "agreement_between_methods": {"about": "Each is against HSE06. The overlap is 1 − Σ|s − s′|/Σ(|s| + |s′|) over all atoms, and is 1 where their spins are the same. The counts and the mean are over the shells above that have a principal value of 5 MHz or more in HSE06, and the mean is of the changes' sizes, in the principal value whose axis lies nearest to that of HSE06's largest. DD-PBE0 has nearly HSE06's share of exact exchange in this host, so their agreement is little test.", "DD-PBE0": {"overlap_of_the_atoms'_spins": 0.99, "shells_with_the_same_sign_of_a": "7 of 7", "same_strongest_shell": true, "mean_change_in_the_largest_principal_value_percent": 2}, "r²SCAN": {"overlap_of_the_atoms'_spins": 0.98, "shells_with_the_same_sign_of_a": "7 of 7", "same_strongest_shell": true, "mean_change_in_the_largest_principal_value_percent": 8}, "PBEsol": {"overlap_of_the_atoms'_spins": 0.92, "shells_with_the_same_sign_of_a": "7 of 7", "same_strongest_shell": true, "mean_change_in_the_largest_principal_value_percent": 15}}, "host_crystal": {"space_group": "Ia-3", "primitive_cell_Å": ["5.3045 5.3045 5.3045", "5.3045 -5.3045 -5.3045", "-5.3045 5.3045 -5.3045"], "supercell_matrix": [[-1, 1, 0], [0, -1, 1], [1, 2, 1]], "nearest_image_Å": 15}, "run_times": ["a rough start in PBEsol or PBEsol+U, an HSE06 relaxation, and the couplings in HSE06 and then in the three other methods, in VASP (161 atoms): 6,936 s on 32 vCPUs (AMD EPYC)."]}